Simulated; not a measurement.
{"formula": "Ga2AsP", "space_group": "P-4m2", "property": "electronic permittivity and Born charges", "method": {"name": "HSE06 perturbation theory, with the ions held, on the structure from r²SCAN", "program": "dft", "known_error": "In our tests of HSE06 on 19 crystals without moments, the electronic permittivity was typically 2% from the measured one, and at worst 35% too low."}, "notes": ["The indices and the reflectance, at normal incidence, hold well below the gap and above the vibrations, and the polarisability is by Clausius and Mossotti's relation. A single permittivity is a mean over directions, and the single index and the reflectance follow from the mean electronic permittivity. The principal indices are listed lowest first, and the birefringence is their spread.", "Tensors have x along a and y in the plane of a and b, and a Born tensor is that of the atom at its site's listed position, with a row for each direction of the field.", "The structure's stability wasn't tested in HSE06.", "The remaining notes are on the crystal's structure and ground state.", "The gap in r²SCAN is typically 20 to 30% too narrow, by our tests."], "structure": {"cell": {"a": 3.929, "c": 5.559}, "sites": [["Ga", "2g", 0, 0.5, 0.2585], ["As", "1a", 0, 0, 0], ["P", "1c", 0.5, 0.5, 0.5]], "relaxed_in": "r²SCAN", "starting_structure": "an ordered model of a disordered alloy, made by putting other elements into a structure from the Materials Project or the Crystallography Open Database and relaxing it with the learned potential PET-OMat"}, "values": {"electronic_permittivity": 9.75, "refractive_index": 3.12, "principal_refractive_indices": [3.121, 3.121, 3.125], "birefringence": 0.004, "reflectance_below_the_gap": 0.265, "electronic_polarisability_Å3_per_formula_unit": 15.3, "electronic_permittivity_tensor": [[9.74, 0, 0], [0, 9.74, 0], [0, 0, 9.76]], "born_charges_e": [{"site": "Ga", "mean": 2.18, "tensor": [[2.17, 0, 0], [0, 2.18, 0], [0, 0, 2.18]]}, {"site": "As", "mean": -2.02, "tensor": [[-1.97, 0, 0], [0, -1.97, 0], [0, 0, -2.12]]}, {"site": "P", "mean": -2.34, "tensor": [[-2.38, 0, 0], [0, -2.38, 0], [0, 0, -2.25]]}]}, "ground_state": {"method": "r²SCAN", "program": "dft", "energy_above_hull_meV_per_atom": 8, "magnetic_order": "none"}, "run_times": {"this_property": ["HSE06 single point (4 atoms, 64 k-points): 8 s on 16 vCPUs (AMD EPYC).", "HSE06 DFPT permittivity and Born charges with their ground state (4 atoms, 64 k-points, 768-point k-mesh for the field's response in a reduced basis, 3×3×3 k-mesh for the exact exchange in that response): 5.9 min on 32 vCPUs (AMD EPYC).", "Together these used 3.2 vCPU-hours."]}}